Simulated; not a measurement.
{"formula": "Ti2TaAl", "space_group": "P4/mmm", "property": "magnetic ground state among collinear orders", "method": {"name": "r²SCAN", "program": "dft", "known_error": "On metals with no moment on V to Ni or in an f shell in our tests, it told rightly whether a magnet has a net moment or is an antiferromagnet in 4 of 7, gave moments to 7 of 18 that have no magnetic order, and made weak magnets' moments several times too large. Its competing phases and elements may have used any of our builds. Put on one zero, their energies agreed within 0.13 meV per atom in nine of ten, but about one magnetic run in fifty ended in another state."}, "notes": ["The moments are spins alone, and a site's is that within a sphere whose radius is about 0.4 of its atom's shortest bond.", "The values with spin–orbit coupling rest on a further run, with no atom moved and the spins started along c. All the others leave it out."], "caution": "Some of these results are doubtful; see the notes after them.", "values": {"magnetic_order": "antiferromagnetic", "kind_of_order_is_decided_in_this_method": true, "net_moment_μB_per_formula_unit": 0.0, "site_moments_μB": {"Ti": [0.55, -0.55]}, "with_spin_orbit": {"sizes_of_spin_moments_μB": {"Ti": 0.54}}, "without_it_on_the_same_k_points": {"sizes_of_spin_moments_μB": {"Ti": 0.58}}, "list_of_orders": [{"order": "the ground state's order (spins opposed in all of the Ti–Ti pairs at 3.06 Å)", "energy_meV_per_magnetic_atom": -2.7}, {"order": "no moments", "energy_meV_per_magnetic_atom": 0}]}, "structure": {"cell": {"a": 3.293, "c": 6.267}, "sites": [["Ti", "2g", 0, 0, 0.2464], ["Ta", "1c", 0.5, 0.5, 0], ["Al", "1d", 0.5, 0.5, 0.5]], "relaxed_in": "r²SCAN", "starting_structure": "a calculated one from the Alexandria database"}, "ground_state": {"method": "r²SCAN", "program": "dft", "energy_above_hull_meV_per_atom": 54}, "notes_on_the_results": {"notes": ["By their coarse meshes of k-points, the list's energies can be several meV off.", "Another structure of this formula, one built by analogy with a form of Ti₂NbAl, in space group Cmcm, lies 43 meV per atom below the crystal.", "Spins are opposed in all of the Ti–Ti pairs at 3.09 Å and in none at 3.18 Å. The spins form (111) layers 1.1 Å apart, two up and two down. DFT often gives a metal weak moments that the real one lacks, so this one's may not be real.", "This is the lowest state found from ten collinear starts. The list's distances and energies, per Ti, are from rougher runs with fewer k-points, on the structure relaxed from parallel spins. With the two compared states relaxed and with the full k-points, this state lies 5.1 meV per Ti below the state without moments."]}}